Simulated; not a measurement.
{"formula": "SrIrF6", "space_group": "R-3", "property": "quasiparticle band gap", "method": {"name": "G₀W₀ from r²SCAN, without phonons or spin–orbit coupling", "program": "VASP 6.6.1", "known_error": "We have no test on such magnets, and in our tests on 16 magnetic insulators of 3d metals, G₀W₀ from r²SCAN missed the measured gap, mostly an optical one, by 0.35 eV on average and by 1.1 at worst, and was usually too narrow. Our tests of G₀W₀ on magnets broadened the response by 0.4 eV, and not by 0.1 as here, and didn't use VASP's spectral method."}, "notes": ["The least direct gap is taken within one spin.", "Spin–orbit coupling on Ir could move the gap by tenths of an eV or more, either way.", "Excitations within a partly filled d shell can absorb light far below this gap.", "VASP gives the quasiparticle levels, in the ground state's magnetic order, and our own scripts extrapolate them in k-points and basis and interpolate them between k-points.", "Coordinates of k are in the reciprocal axes of the conventional cell.", "The remaining notes are on the crystal's structure and ground state.", "The magnetic orders were compared without spin–orbit coupling, which is strong on Ir, and can change which is lowest.", "r²SCAN can choose the wrong magnetic order, or give one to a crystal that really has none."], "caution": "Some of these results are doubtful; see the notes after them.", "values": {"band_gap_eV": 3.1, "gap_type": "indirect, but nearly direct", "valence_top_at": "zone-boundary point k = (0.5, 0, 0.5)", "conduction_bottom_at": "Γ", "least_direct_gap_eV": 3.15, "least_direct_gap_at": "zone-boundary point k = (0.5, 0, 0.5)", "numerical_error_eV": 0.07, "band_gap_with_spin_orbit_eV": null, "band_gap_in_r²SCAN_eV": 0.49, "distance_between_the_two_spins'_valence_tops_eV": 0.33, "distance_between_the_two_spins'_conduction_bottoms_eV": 3.07, "quasiparticle_weight_at_valence_top": 0.68, "quasiparticle_weight_at_conduction_bottom": 0.67}, "structure": {"cell": {"a": 5.365, "c": 15.367}, "sites": [["Sr", "3a", 0, 0, 0], ["Ir", "3b", 0, 0, 0.5], ["F", "18f", 0.0526, 0.3659, 0.2417]], "relaxed_in": "r²SCAN", "starting_structure": "a calculated one, made by putting other elements into a structure from the Materials Project or the Crystallography Open Database and relaxing it with the learned potential PET-OMat"}, "ground_state": {"method": "r²SCAN", "program": "our DFT code", "energy_above_hull_meV_per_atom": 34, "band_gap_eV": 0.48, "band_gap_with_spin_orbit_eV": null, "magnetic_order": "ferromagnetic", "kind_of_order_is_decided_in_this_method": false}, "notes_on_the_results": {"notes": ["Both edges belong to the minority spin.", "Other k-points, in another valley or along a flat band, lie so near an edge in energy that whether the gap is direct is too close to tell.", "The valence top of the minority spin lies 0.33 eV above the other spin's, and the conduction bottom of the minority spin lies 3.07 eV below the other spin's. The two bottoms lie 2.69 eV apart in r²SCAN.", "By their charge within the atoms' spheres, the states at the top are 64% Ir d and 28% F p, and those at the bottom 72% Ir d and 18% F p. Those at the other spin's bottom are 61% Ir d and 22% F p. In these runs r²SCAN's own gap is 0.49 eV. The electrons' permittivity ε∞, in the RPA on r²SCAN's orbitals, is 2.2 on the finest mesh. The quasiparticles' weights Z are 0.68 at the top and 0.67 at the bottom.", "Convergence: meshes of 4 and 8 k-points, with the screening and the empty bands cut off at 100 eV, put the two edge states 3.00 eV apart. Extrapolating the mesh changes that by +0.01 eV, and extrapolating the basis by +0.08 eV. These steps are numerical, and only their sum is G₀W₀'s gap. The basis's effect was found on a coarse mesh, with cutoffs of up to 400 eV, and carried to these states by a fit on their orbitals. The gap's numerical error is about ±0.07 eV, mostly from the basis. The error of the conduction bottoms' distance is about ±0.07 eV.", "With spin–orbit coupling and the spins along c, the gap is 3.29 eV and the two spins' conduction bottoms lie 3.25 eV apart. The shifts are those of like states in self-consistent r²SCAN+U, at the edges' k-points and others near them in energy. That run has a U of 4 eV, starts from the collinear filling of the d orbitals, and tries no other. These values with the coupling are unsure, since on Ir the coupling may be strong enough to reorder a shell or to bring another level to the gap, which such shifts would miss.", "The main G₀W₀ runs broaden the response by 0.1 eV, on 512 frequencies, and find the self-energy by VASP's spectral method, with their GW step on an unpatched build. Those for the basis's effect, of which only the differences are used, broaden it by 0.4 eV, on 128, without that method. The numerical error has no term for either broadening, which can leave the gap too wide where the starting gap is narrow.", "The numerical error leaves out that of the integral over frequency in the basis's runs, which is least accurate for empty d levels.", "The remaining notes are on the crystal's structure and ground state.", "The crystal lies 34 meV per atom above another structure of this formula, one built by analogy with a form of BaIrF₆, in space group P-1.", "The magnetic order is undecided, since the lowest states are too close to rank with confidence.", "The gap depends on the order: in r²SCAN and on the same k-points, another state, with opposed spins and no net moment, has a gap that is 0.09 eV wider."]}, "run_times": {"this_property": ["VASP, G₀W₀@r²SCAN quasiparticle energies with their ground state, 4 runs (8 atoms, spin-polarised): from 82 s (4 k-points, 320 bands, 100 eV screening cutoff) to 8.3 min (4 k-points, 1,248 bands, 260 eV screening cutoff) on 16 vCPUs (AMD EPYC), summing to 14 min.", "VASP, G₀W₀@r²SCAN quasiparticle energies with their ground state (8 atoms, 4 k-points, 2,368 bands, 400 eV screening cutoff, spin-polarised): 25 min on 32 vCPUs (Intel Xeon).", "VASP, r²SCAN+U band energies with and without spin–orbit coupling, including ground states in r²SCAN and r²SCAN+U (8 atoms, 4 k-points, spin-polarised): 2.1 min on 16 vCPUs (AMD EPYC).", "Together these used 18 vCPU-hours."]}}